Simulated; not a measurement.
{"fragment": "Rh(EtCp)", "formula": "RhC7H9", "abbreviations": {"EtCp": "ethylcyclopentadienyl, C7H9"}, "face": "Rh(100)", "about": "Part of a network of reactions for the thermal atomic layer deposition of Rh on itself. The slab was cut from the crystal at rev-vdW-DF2's lattice (a = 3.811 Å), and is 7.6 Å thick, with its lowest 60% of atoms held. In rev-vdW-DF2 its surface energy is 14% above that of the lowest face that was tried, (111). In rev-vdW-DF2's tests of this slab with Cl, CO and an adatom, a finer k-mesh than the energies' moved an energy of adsorption by up to 0.01 eV (0.6%), a wider cell (where the site was the same) by 0.007 eV (0.4%), and more held layers by 0.02 eV (1.1%), where the percentages are of those energies' mean size.", "method": "Plane-wave PAW DFT. rev-vdW-DF2 made the structures and vibrations, from starts that learned potentials proposed, and r²SCAN+rVV10, optB88-vdW and RPBE are single points on those structures. optB88-vdW is close kin to rev-vdW-DF2, so their agreement shows little, and RPBE has no dispersion, so it binds large fragments too weakly. A star marks what is adsorbed. Each fragment is alone in its cell on a clean face, where a film that grows is crowded and rough. Energies are electronic, with no zero-point energy unless they say so. The slab is Rh80, with its lowest 48 atoms held, in a cell of 1.16 nm² by 25 Å, with a dipole correction. Its k-mesh is 2×2 shifted for structures and 3×3 for energies, which are extrapolated from a Gaussian smearing of 0.2 eV. Each energy had a search for lower electronic states. rev-vdW-DF2's also tested for a magnet, and the other methods have spin only where it found one. Free molecules and solids were relaxed in rev-vdW-DF2 too, in cells and meshes of their own, and each method has one cutoff for them and the slab. Atoms count as bonded within 1.22 times the sum of their covalent radii plus 0.1 Å, and hollows of different stacking aren't told apart. Wavenumbers are with the slab held still, so by the reduced mass the stretch of a bond to one of its atoms is too low, by up to about half where that atom is much the lighter.", "search": "The learned potential PET-MAD relaxed 112 starts, which were made by docking it at random sites. It then tried 96 changes to the lowest. Another learned potential relaxed 144 more starts. DFT relaxed 5 of the proposed structures.", "known_errors": ["Against 9 binding energies of H, O and small molecules on Ru, Rh and Ir, derived from measurements, the mean absolute error was 0.33 eV (29% of the mean size) in rev-vdW-DF2, 0.49 (43%) in r²SCAN+rVV10, 0.33 (29%) in optB88-vdW and 0.29 (25%) in RPBE. In rev-vdW-DF2, all of them were too strong. RPBE's error is mostly that of NH₃ and two alkanes, which it binds too weakly or not at all. In rev-vdW-DF2, 7 differences between them of over 0.2 eV (0.61 on average) were 25% off, and 100% had the right sign. So rev-vdW-DF2 missed our pass mark (0.2 eV and 25%, with differences under 50% off and 85% right in sign). Trends between faces are barely tested. No measured case had a halogen, a precursor or a large ligand, or was on Mo or a compound.", "In all 26 whole reactions that were checked against tabulated enthalpies (of metal halides, carbonyls and RuO₄), all four methods put the way from the gaseous precursor to the film too far uphill, by a mean 1.6 to 1.9 eV a molecule (47% to 57% of the mean size). Their spread doesn't show this error, and how it's shared among the steps is unknown.", "A random 75 early fragments were searched again, about three times as hard and from another seed. In rev-vdW-DF2 that found a state over 0.1 eV lower (3% of a mean formation energy) in 6 of them, by at most 0.8 eV. The larger ones among them had had about 50 to 65 starts on PET-MAD, where later ones have 112."], "first_starts_that_became_something_else_on_PET-MAD": {"Rh(cyclo[C(CH2CH3)CCHCHCH])* + H*": 1, "Rh(CH3CH2C(C)CHCHC)* + 2 H*": 1}, "formation_energy_eV": {"reaction": "Rh(solid) + 7 CH4(g) → Rh(EtCp)* + 9.5 H2(g)", "rev-vdW-DF2": 5.3, "r²SCAN+rVV10": 5.9, "optB88-vdW": 5.24, "RPBE": 7.19, "range": "1.95 eV, 33% of their mean size (0.66 eV without RPBE)", "signs": "agree"}, "in_rev-vdW-DF2": {"bonded": "Rh to 4 Rh", "bonds_to_the_slab_Å": {"Rh1–Rh(s)": [2.58, 2.58, 2.59, 2.6]}, "own_bonds_Å": {"C2–C6": 1.52, "Rh1–C9": 2.23, "C6–C9": 1.5, "Rh1–C10": 2.23, "C9–C10": 1.44, "Rh1–C12": 2.23, "C10–C12": 1.43, "Rh1–C14": 2.21, "C12–C14": 1.43, "Rh1–C16": 2.2, "C9–C16": 1.44, "C14–C16": 1.43}, "bader_charge_e": 0.22, "bader_charges_e": {"Rh1": 0.22, "C2": 0.02, "C6": 0.07, "C9": -0.06, "C10": -0.09, "C12": -0.08, "C14": -0.08, "C16": -0.09}, "work_function_eV": {"clean": 5.37, "with_it": 4.39}, "d_band_centre_of_the_bonded_atoms_when_clean_eV": -1.69, "largest_move_of_a_slab_atom_Å": 0.05, "wavenumbers_cm-1": "35 50 53 86 99 115 131 167 217 254 309 322 354 422 549 561 610 749 791 802 806 845 877 880 969 1010 1030 1039 1045 1053 1185 1215 1241 1290 1332 1347 1356 1381 1406 1421 1437 1449 2831 2898 2921 2974 3017 3134 3140 3148 3155", "poses_and_their_eV_above_it_on_the_structures_mesh": [["Rh to 4 Rh", 0.0], ["Rh to 4 Rh; C to 1 Rh (×2)", 0.52], ["Rh to 4 Rh; C to 2 Rh; C to 1 Rh", 0.66]], "structure_Å": "Rh1 0.00 0.00 1.77; C2 0.75 -3.59 3.43; H3 1.18 -3.38 2.43; H4 1.54 -3.42 4.17; H5 0.48 -4.65 3.46; C6 -0.47 -2.71 3.68; H7 -0.89 -2.93 4.68; H8 -1.27 -2.96 2.96; C9 -0.21 -1.23 3.61; C10 1.07 -0.57 3.64; H11 2.04 -1.05 3.63; C12 0.85 0.85 3.65; H13 1.62 1.62 3.64; C14 -0.57 1.08 3.62; H15 -1.06 2.05 3.60; C16 -1.22 -0.20 3.60; H17 -2.29 -0.37 3.56; Rh(s) -1.35 1.37 0.04; Rh(s) -1.35 -1.35 0.04; Rh(s) 1.37 1.37 0.04; Rh(s) 1.37 -1.34 0.04"}, "run_times": ["a search for a fragment's poses with the learned potential PET-MAD (97 atoms): 887 s on 16 vCPUs (Intel Xeon).", "relaxations with a learned potential, and not DFT (97 atoms): 31 s on one shared H100.", "rev-vdW-DF2 relaxation of a slab, 6 runs (80 to 97 atoms): 67 to 740 s each on 16 vCPUs (AMD EPYC, Intel Xeon).", "rev-vdW-DF2 single point on a slab, with a search for lower electronic states, 3 runs (80 to 97 atoms): 36 to 810 s each on 16 vCPUs (AMD EPYC, Intel Xeon).", "r²SCAN+rVV10 single point on a slab, with a search for lower electronic states, 2 runs (80 to 97 atoms): 157 to 220 s each on 16 vCPUs (AMD EPYC).", "optB88-vdW single point on a slab, with a search for lower electronic states, 2 runs (80 to 97 atoms): 102 to 129 s each on 16 vCPUs (AMD EPYC, Intel Xeon).", "RPBE single point on a slab, with a search for lower electronic states, 2 runs (80 to 97 atoms): 60 to 153 s each on 16 vCPUs (AMD EPYC, Intel Xeon).", "rev-vdW-DF2 force constants of an adsorbate by finite differences in the DFT code, 3 runs (97 atoms): 828 to 2,679 s each on 16 vCPUs (AMD EPYC, Intel Xeon)."]}